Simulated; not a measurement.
{"material": "amorphous SiO₂/largely crystalline HfO₂ with an oxide layer of 75% La and 25% Li", "family": "dipole layers between amorphous silica and largely crystalline hafnia", "design": {"dopant": "La", "codopant": "Li", "share": 25}, "added_cations_1e14_per_cm2": {"La": 5.44, "Li": 1.81}, "method": "Learned potentials made this structure. NEP89 quenched the two films, and PET-MAD relaxed them, and then, with every mass set to 25 u, melted the middle of the stack at 5000 K, held it at 3200 K for 4.5 ps, cooled it to 1400 K in 9 ps and then to 100 K, and relaxed it. r²SCAN at 500 eV (PAW, Γ point, dipole correction) then relaxed it for up to 12 steps, towards 0.12 eV/Å. Atoms tagged 0 stayed where the potentials put them, and those tagged 2 moved as one body. The undoped stacks' and crystalline oxides' values were calculated beforehand in the DFT code, with the same PAW files. A threshold shift is the vacuum step of a blank, which is the same stack with a layer of HfO₂, less this stack's.", "check_against_measurements": "This method missed its check: for six elements, differences between mean shifts were 0.32 V off, where 0.25 was allowed and predicting no change gives 0.44. That supports a large change's direction, and not its size. The other quantities are unchecked. No measured shift was compared for Li.", "limits": "There is no silicon channel, gate metal or fixed charge, and the layer was put at the interface by hand. The potentials have no explicit long-range electrostatics. PET-MAD's energies favour large dipoles more than r²SCAN's do, so it probably exaggerates differences between layers. The slab's free faces can set its gap. The melt's height is fixed by an assumed volume for each oxide, which the added thickness mostly repeats.", "note": "This is one small glass. Its step scatters from glass to glass by 0.6 to 1.2 V, depending on the layer, so only the mean of many is a prediction. A state's shares are as the DFT code divides it among the atoms, and another division would give other shares.", "zero_of_the_shifts": "The blank only adds HfO₂ to HfO₂, which should shift nothing, yet its vacuum step lies 0.26 ± 0.05 V from that of the stack with no layer, for an unknown cause. So the zero of these shifts is unsure by about that much, and those from the blank were mostly more negative than the measured ones.", "threshold_shift_of_all_cells_V": {"mean": -0.738, "standard_error": 0.068, "cells": 127, "mean_from_the_stack_with_no_layer": -0.471}, "r2SCAN": {"vacuum_step_hafnia_less_silica_eV": 0.794, "slab_gap_eV": 3.35, "highest_filled_state_shares": {"O": 0.92, "Si": 0.0, "Hf": 0.03, "La": 0.04, "Li": 0.0}, "lowest_empty_state_shares": {"O": 0.69, "Si": 0.26, "Hf": 0.0, "La": 0.01, "Li": 0.04}, "threshold_shift_V": -2.133, "largest_force_left_eV_per_angstrom": 0.084, "dopants": {"La": {"effective_coordination_number": 5.44, "oxygen_bond_angstrom": 2.421, "share_of_its_oxygens_on_Si": 0.52, "share_of_its_oxygens_on_Hf": 0.52}, "Li": {"effective_coordination_number": 3.34, "oxygen_bond_angstrom": 1.986, "share_of_its_oxygens_on_Si": 1.0, "share_of_its_oxygens_on_Hf": 0.25}}, "Si_O_Si_bridges": 40, "oxygens_on_one_Si": 16, "O_O_bonds": 0}, "structure_from_the_learned_potentials": {"cell_angstrom": [10.5, 10.5, 29.0], "elements": "O Si O O O O Si O O O Si O O O Si O O Si O Si O Si O O O Si O Si Si O Si Si O O O O Si O O O O O Si O O O O O Si Si Si Si O O O O O O O O Si O O Si Si Si O O Si O Si O Hf O O O Hf Hf Hf O O O Hf Hf O O O Hf Hf O O Hf O O O O Hf O O Hf Hf Hf O O O O O O Hf O Hf O O O O O Hf O Hf Hf O Hf O Hf O O O O O O Hf O Hf O O O O O Hf Hf O O O O La O O Li O O La La O O O La O O La O La Li", "tags": "101011110110010110111010100010111101110000100001001010100100000101101100222222211122122112121111122112221122211121212121212121212211221212111211111111111111111111", "positions_angstrom": [[2.53, 5.192, 14.819], [9.276, 6.598, 8.956], [1.396, 0.144, 10.827], [2.996, 5.014, 5.239], [7.026, 0.056, 11.275], [9.297, 0.935, 10.463], [4.374, 9.225, 14.226], [0.548, 2.67, 11.255], [1.563, 6.036, 6.97], [7.087, 5.166, 12.153], [10.148, 1.814, 14.316], [9.256, 2.443, 7.524], [2.486, 1.594, 8.963], [7.878, 9.442, 13.716], [8.118, 1.306, 7.413], [7.28, 2.807, 10.862], [2.817, 3.638, 10.629], [5.619, 5.34, 8.51], [3.8, 1.214, 11.14], [2.859, 0.465, 10.05], [5.179, 2.621, 15.342], [3.418, 9.474, 7.493], [5.055, 3.476, 11.998], [8.483, 7.932, 8.438], [8.787, 1.315, 15.207], [4.455, 5.193, 5.942], [5.246, 6.572, 5.58], [1.819, 4.564, 6.306], [8.762, 0.24, 16.475], [4.248, 5.209, 7.6], [3.56, 2.74, 11.805], [1.203, 3.877, 10.359], [5.034, 9.844, 15.601], [9.837, 3.358, 14.112], [0.328, 7.123, 8.902], [7.12, 7.9, 11.635], [0.151, 1.14, 11.326], [8.562, 6.318, 10.361], [0.644, 3.569, 8.811], [4.739, 2.2, 7.656], [10.146, 8.079, 6.528], [4.772, 8.794, 6.917], [6.93, 9.359, 12.452], [6.522, 4.073, 7.991], [7.016, 1.912, 6.379], [3.622, 9.763, 9.096], [6.17, 6.789, 8.038], [6.158, 1.162, 18.277], [5.922, 2.996, 6.9], [5.887, 7.631, 6.664], [7.7, 1.273, 10.414], [8.675, 8.676, 7.012], [0.928, 1.351, 15.138], [8.685, 10.321, 7.061], [0.762, 5.22, 11.067], [0.257, 4.085, 6.203], [2.465, 3.141, 6.828], [10.244, 0.882, 12.9], [2.119, 8.528, 7.346], [7.323, 1.287, 8.827], [10.026, 3.853, 7.657], [3.101, 0.407, 6.76], [5.366, 3.873, 5.64], [8.032, 6.508, 11.919], [0.922, 7.451, 7.409], [5.464, 2.434, 19.048], [2.943, 2.799, 13.257], [9.201, 5.213, 8.057], [6.32, 4.087, 11.212], [5.667, 5.131, 10.088], [3.167, 1.871, 7.508], [7.318, 8.254, 6.174], [9.676, 2.375, 22.231], [8.321, 9.378, 23.692], [3.071, 5.874, 23.702], [8.321, 5.874, 23.693], [9.689, 5.873, 22.225], [7.02, 4.122, 23.331], [9.689, 9.376, 22.223], [9.479, 5.887, 19.977], [3.994, 7.679, 14.423], [9.702, 7.709, 18.117], [1.774, 7.624, 23.332], [7.026, 7.625, 23.323], [4.596, 3.693, 18.423], [8.263, 0.638, 21.741], [5.871, 2.377, 23.76], [0.272, 2.35, 18.617], [8.131, 7.788, 19.48], [3.013, 4.117, 21.751], [1.16, 0.613, 18.088], [1.766, 0.626, 23.339], [9.013, 1.097, 17.846], [4.088, 9.399, 20.181], [6.939, 6.098, 19.873], [9.449, 3.947, 18.225], [5.544, 5.983, 18.178], [0.619, 2.375, 23.761], [5.542, 4.122, 21.947], [5.504, 9.626, 17.748], [2.838, 4.134, 19.584], [4.437, 5.875, 22.229], [0.293, 4.122, 21.948], [5.881, 5.88, 23.751], [1.785, 2.341, 19.934], [9.448, 2.22, 20.134], [3.025, 7.627, 21.747], [5.541, 0.629, 21.947], [4.425, 2.376, 22.238], [9.759, 5.693, 16.326], [2.776, 0.427, 19.602], [4.25, 5.846, 19.932], [5.882, 9.373, 23.753], [6.942, 7.451, 17.66], [5.552, 7.626, 21.935], [9.233, 9.545, 20.071], [7.02, 0.628, 23.33], [6.84, 9.444, 19.351], [4.436, 9.376, 22.231], [0.778, 9.07, 17.675], [3.062, 2.378, 23.72], [2.999, 7.572, 19.602], [8.264, 4.116, 21.743], [7.992, 4.383, 19.637], [0.63, 5.878, 23.756], [2.065, 9.085, 16.166], [3.07, 9.378, 23.703], [4.286, 2.025, 20.12], [0.293, 0.629, 21.948], [3.012, 0.638, 21.752], [2.697, 6.924, 15.809], [4.33, 5.827, 16.587], [1.768, 4.122, 23.338], [8.313, 2.377, 23.711], [1.66, 9.11, 19.512], [0.304, 7.625, 21.938], [7.368, 9.966, 16.564], [8.276, 7.627, 21.738], [7.945, 0.666, 19.665], [0.172, 5.737, 18.238], [1.018, 7.267, 14.545], [0.629, 9.372, 23.754], [1.468, 3.978, 18.014], [4.397, 7.915, 18.143], [3.327, 1.402, 15.645], [9.896, 9.623, 16.164], [6.936, 4.5, 17.882], [6.698, 0.097, 14.902], [1.72, 7.097, 17.667], [5.397, 9.414, 12.961], [8.208, 3.91, 16.044], [0.668, 5.229, 13.446], [6.829, 2.684, 19.952], [3.826, 0.32, 17.887], [3.127, 10.202, 13.883], [8.305, 7.425, 15.629], [9.08, 6.658, 13.077], [1.723, 5.821, 19.786], [0.958, 9.427, 14.144], [7.033, 5.577, 15.16], [4.828, 4.63, 14.551], [6.942, 7.89, 9.71]]}, "structure_after_r2SCAN": {"cell_angstrom": [10.5, 10.5, 29.0], "elements": "O Si O O O O Si O O O Si O O O Si O O Si O Si O Si O O O Si O Si Si O Si Si O O O O Si O O O O O Si O O O O O Si Si Si Si O O O O O O O O Si O O Si Si Si O O Si O Si O Hf O O O Hf Hf Hf O O O Hf Hf O O O Hf Hf O O Hf O O O O Hf O O Hf Hf Hf O O O O O O Hf O Hf O O O O O Hf O Hf Hf O Hf O Hf O O O O O O Hf O Hf O O O O O Hf Hf O O O O La O O Li O O La La O O O La O O La O La Li", "tags": "101011110110010110111010100010111101110000100001001010100100000101101100222222211122122112121111122112221122211121212121212121212211221212111211111111111111111111", "positions_angstrom": [[2.575, 5.301, 14.585], [9.276, 6.598, 8.956], [1.405, 0.046, 10.752], [2.996, 5.014, 5.239], [7.178, 0.074, 11.231], [9.395, 0.997, 10.272], [4.381, 9.328, 14.025], [0.732, 2.578, 11.219], [1.563, 6.036, 6.97], [7.1, 5.163, 12.123], [10.076, 1.773, 14.122], [9.256, 2.443, 7.524], [2.486, 1.594, 8.963], [7.858, 9.381, 13.648], [8.118, 1.306, 7.413], [7.421, 2.846, 10.816], [2.875, 3.696, 10.55], [5.619, 5.34, 8.51], [3.792, 1.219, 11.099], [2.86, 0.448, 10.034], [5.361, 2.707, 15.074], [3.418, 9.474, 7.493], [5.131, 3.399, 11.849], [8.483, 7.932, 8.438], [8.703, 1.247, 14.966], [4.455, 5.193, 5.942], [5.246, 6.572, 5.58], [1.819, 4.564, 6.306], [8.722, 0.167, 16.227], [4.248, 5.209, 7.6], [3.599, 2.759, 11.713], [1.233, 3.877, 10.358], [5.027, 9.941, 15.394], [9.701, 3.283, 13.823], [0.328, 7.123, 8.902], [7.087, 7.89, 11.566], [0.199, 1.096, 11.219], [8.527, 6.303, 10.325], [0.644, 3.569, 8.811], [4.739, 2.2, 7.656], [10.146, 8.079, 6.528], [4.772, 8.794, 6.917], [6.951, 9.367, 12.366], [6.522, 4.073, 7.991], [7.016, 1.912, 6.379], [3.622, 9.763, 9.096], [6.17, 6.789, 8.038], [6.14, 1.077, 17.996], [5.922, 2.996, 6.9], [5.887, 7.631, 6.664], [7.798, 1.301, 10.377], [8.675, 8.676, 7.012], [0.88, 1.405, 14.955], [8.685, 10.321, 7.061], [0.709, 5.18, 11.06], [0.257, 4.085, 6.203], [2.465, 3.141, 6.828], [10.18, 0.795, 12.737], [2.119, 8.528, 7.346], [7.323, 1.287, 8.827], [10.026, 3.853, 7.657], [3.101, 0.407, 6.76], [5.366, 3.873, 5.64], [8.013, 6.522, 11.882], [0.922, 7.451, 7.409], [5.436, 2.359, 18.737], [3.032, 2.857, 13.18], [9.201, 5.213, 8.057], [6.398, 4.073, 11.153], [5.705, 5.155, 10.078], [3.167, 1.871, 7.508], [7.318, 8.254, 6.174], [9.677, 2.297, 21.883], [8.322, 9.301, 23.343], [3.071, 5.797, 23.353], [8.321, 5.796, 23.345], [9.69, 5.796, 21.876], [7.02, 4.044, 22.982], [9.689, 9.298, 21.874], [9.481, 5.793, 19.625], [4.001, 7.78, 14.204], [9.623, 7.583, 17.742], [1.775, 7.546, 22.983], [7.026, 7.547, 22.974], [4.551, 3.579, 18.067], [8.263, 0.561, 21.393], [5.872, 2.299, 23.411], [0.244, 2.281, 18.278], [8.097, 7.703, 19.176], [3.013, 4.039, 21.402], [1.1, 0.519, 17.856], [1.767, 0.549, 22.99], [8.986, 1.056, 17.562], [4.133, 9.333, 19.764], [6.937, 5.992, 19.588], [9.412, 3.862, 17.844], [5.548, 5.902, 17.9], [0.619, 2.297, 23.412], [5.542, 4.044, 21.598], [5.407, 9.568, 17.578], [2.82, 4.028, 19.244], [4.437, 5.797, 21.88], [0.294, 4.044, 21.6], [5.882, 5.802, 23.403], [1.741, 2.287, 19.617], [9.412, 2.195, 19.795], [3.026, 7.549, 21.399], [5.541, 0.551, 21.598], [4.425, 2.298, 21.89], [9.796, 5.554, 15.915], [2.723, 0.365, 19.292], [4.24, 5.783, 19.585], [5.883, 9.295, 23.404], [6.859, 7.417, 17.436], [5.552, 7.548, 21.586], [9.25, 9.465, 19.686], [7.02, 0.55, 22.982], [6.808, 9.369, 19.126], [4.437, 9.299, 21.882], [0.714, 9.004, 17.439], [3.063, 2.3, 23.371], [2.938, 7.466, 19.257], [8.264, 4.038, 21.394], [8.004, 4.276, 19.317], [0.63, 5.8, 23.407], [2.088, 9.114, 16.006], [3.071, 9.3, 23.354], [4.249, 1.977, 19.802], [0.293, 0.551, 21.599], [3.012, 0.561, 21.404], [2.794, 7.0, 15.664], [4.338, 5.734, 16.317], [1.768, 4.044, 22.989], [8.314, 2.299, 23.362], [1.648, 9.029, 19.252], [0.304, 7.548, 21.59], [7.357, 9.867, 16.386], [8.277, 7.549, 21.389], [7.917, 0.587, 19.347], [0.142, 5.629, 17.874], [1.033, 7.326, 14.458], [0.629, 9.294, 23.406], [1.462, 3.881, 17.652], [4.226, 7.844, 17.686], [3.421, 1.525, 15.416], [9.89, 9.596, 15.906], [6.894, 4.415, 17.601], [6.678, 0.164, 14.773], [1.654, 7.051, 17.407], [5.397, 9.513, 12.754], [8.056, 3.815, 15.716], [0.576, 5.248, 13.526], [6.788, 2.618, 19.649], [3.782, 0.363, 17.599], [3.142, 10.309, 13.676], [8.309, 7.413, 15.441], [9.088, 6.728, 12.995], [1.702, 5.708, 19.441], [1.02, 9.44, 13.966], [6.979, 5.606, 14.935], [4.83, 4.719, 14.26], [6.936, 7.814, 9.689]]}, "run_times": ["melt and quench of 2 cells with the learned potential PET-MAD, 64 runs (162 atoms): 2,010 to 5,324 s each on 4 vCPUs (AMD EPYC, Intel Xeon).", "r²SCAN relaxation, 127 runs (162 atoms): 122 to 1,111 s each on 16 vCPUs (AMD EPYC, Intel Xeon).", "HSE06 single point, 4 runs (162 atoms): 418 to 564 s each on 16 vCPUs (AMD EPYC)."]}